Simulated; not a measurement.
{"formula": "Na4MnSn3S8", "space_group": "R-3m", "property": "orbital make-up of the electronic states", "method": {"name": "r²SCAN, with Löwdin's projections of the states", "program": "our DFT code", "known_error": "In our tests on 61 crystals, our DFT code and VASP agreed within 0.05 eV on a centre and 1 point on a share nine times in ten, but another choice of orbitals often changes a share by 10 to 60% of itself, and typically moves a centre by 0.1 eV, or by 0.3 for an early metal's d and 0.7 for a metal's p."}, "notes": ["Our DFT code projects the states on free atoms' orbitals, made orthogonal by Löwdin's method, and our own script averages over energy, so counts and shares are approximate.", "A shell's centre is the mean energy of the middle 80% of its filled states, over all its element's atoms, and its marks are the means around their 10% and 90% points. Its count includes its share of the bonds, so a formally empty shell has one too.", "Energies are from the Fermi level, and states are counted down to −12 eV, or −17 for Sn 5s, Sn 5p and S 3p. A shell may have gaps between its marks, so its centre is a mean and needn't be a level. Weight in a distant band can pull a mark far out, and the centre too.", "Densities of states are of both spins, and are converged to about 5%, except beside narrow peaks and in dips. Those at the Fermi level are averaged over about 0.1 eV, so beside a steep edge they take in its tail.", "The rest of the states lies in shells that aren't named, such as most elements' outer s, or in no orbital, as between the atoms. Most metals' empty p shells aren't projected on, so their neighbours' counts and shares take in part of that weight.", "These states are calculated without spin–orbit coupling, which would split Sn 5p.", "The remaining notes are on the crystal's structure and ground state.", "Without a U, r²SCAN can turn an insulating sulfide or selenide with moments into a metal, as r²SCAN did GaV₄S₈ in our tests, though most such metals had no gap in HSE06 either.", "r²SCAN can give a metal moments that are too large, or that the real one lacks, and can choose the wrong order."], "caution": "The crystal's structure or ground state is in some doubt; see the notes after the results.", "values": {"filled_shells": {"Mn 3d": {"electrons_per_atom": 5.3, "centre_eV": -3.26, "lower_mark_eV": -4.6, "upper_mark_eV": -1.3}, "Sn 5s": {"electrons_per_atom": 1.4, "centre_eV": -7.58, "lower_mark_eV": -13.4, "upper_mark_eV": -0.6}, "Sn 5p": {"electrons_per_atom": 1.9, "centre_eV": null, "lower_mark_eV": null, "upper_mark_eV": -3.6}, "S 3p": {"electrons_per_atom": 4.9, "centre_eV": -3.64, "lower_mark_eV": -6.1, "upper_mark_eV": -2.1}}, "states_at_the_fermi_level_per_eV_per_atom": 0.28, "mean_states_per_eV_per_atom_in_ranges_from_the_fermi_level": {"−1.5 to 0 eV": 0.17, "−0.3 to 0 eV": 0.23, "0 to 0.3 eV": 0.39, "0 to 1.5 eV": 0.17}, "shares_at_the_fermi_level_percent": {"S 3p": 51, "Sn 5s": 34, "Mn 3d": 4, "Sn 5p": 2, "the rest": 10}, "states_at_the_fermi_level_per_eV_per_atom_of_its_element": {"Mn 3d": 0.16, "Sn 5s": 0.51, "Sn 5p": 0.023, "S 3p": 0.29}}, "structure": {"cell": {"a": 7.638, "c": 19.994}, "sites": [["Na", "3a", 0, 0, 0], ["Na", "9e", 0.5, 0, 0], ["Mn", "3b", 0, 0, 0.5], ["Sn", "9d", 0.5, 0, 0.5], ["S", "6c", 0, 0, 0.2435], ["S", "18h", 0.1642, 0.8358, 0.5726]], "relaxed_in": "r²SCAN", "starting_structure": "a calculated one from the Alexandria database"}, "ground_state": {"method": "r²SCAN", "program": "our DFT code", "energy_above_hull_meV_per_atom": 50, "magnetic_order": "antiferromagnetic", "kind_of_order_is_decided_in_this_method": false}, "notes_on_the_results": {"notes": ["Part of Sn 5p lies far down, among the s bands, which pull its lower mark down to −13.9 eV, and can pull its centre too, which comes out at −6.86 eV, so neither is given as a value.", "Within 1.5 eV of the Fermi level the density of states, per eV and atom and averaged over about 0.1 eV, is highest (0.51) at +0.40 eV. It stays above half of that from −0.08 to +0.58 eV. Within 1.5 eV of the Fermi level it is lowest (0.000) at +1.30 eV.", "The remaining notes are on the crystal's structure and ground state.", "The magnetic order is undecided, since the lowest states are too close to rank with confidence."]}, "run_times": {"this_property": ["Our DFT code, r²SCAN single point with density of states (32 atoms, 6×6×6 k-mesh, 10×10×10 k-mesh for the density of states, spin-polarised): 4.1 min on 16 vCPUs (Intel Xeon)."]}}